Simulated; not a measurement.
{"formula": "TbCuPb", "space_group": "P6_3mc", "property": "Seebeck coefficient against doping and temperature", "of": {"carriers": "electrons"}, "method": {"name": "Boltzmann equation at a constant relaxation time, on r²SCAN's bands with spin–orbit coupling", "program": "VASP 6.6.1 and BoltzTraP2 26.3.1", "known_error": "In our tests on six undoped semimetals at 300 K, it had the wrong sign in four, and missed the measured coefficients by 9 to 177 μV/K. In later tests with our DFT code on ScAs and WSi₂, whose bands overlap by over 1 eV, it had the right signs, and missed their small coefficients by up to 7 μV/K. Our only test on a doped crystal whose bands overlap by over 0.1 eV in r²SCAN was Cu₃SbSe₄, which is really a semiconductor, and there it missed measured coefficients by up to 340 μV/K."}, "notes": ["The bands are VASP's, with its own PAW files, since our DFT code can't give spin–orbit coupling with the PAW files that we made to hold 4f in the core. So their gap without the coupling can differ from the ground state's.", "Each mass is that of one parabolic band with as many electrons and the same conductivity or Seebeck coefficient. Those are of the electrons alone, and count the undoped crystal's own among them.", "The values without an axis are for grains of all orientations side by side.", "While one sign of carrier conducts, the coefficient depends on how the relaxation time changes with energy, and not on its length. The second set of values has scattering in proportion to the density of states, which in doped crystals missed measurements by more, nearly always falling short, and sometimes had the wrong sign. Among undoped semimetals it had the measured sign in CoSi, NbP, NbAs, TaAs and ScAs, but on r²SCAN's bands not in Fe₂VAl.", "Doping only moves the Fermi level in the static crystal's bands, which is crude at 10²¹ per cm³. Phonon drag and polarons are left out, and whether the crystal can be so doped or so heated isn't calculated.", "The remaining notes are on the crystal's structure and ground state.", "A real form can lie above another if it is made at high pressure or temperature. DFT can also misrank two forms, as r²SCAN puts rutile above anatase, and hcp Co above bcc.", "Tb is calculated as trivalent, with its 4f electrons held in the core, so their moment and levels are left out. Its PAW file is pslibrary's, regenerated with an added f projector that was set by agreement with VASP.", "The ground state's values with spin–orbit coupling are our DFT code's without it, plus the changes that VASP finds in r²SCAN, since our DFT code can't add it with our PAW files that hold 4f electrons in the core."], "caution": "Some of these results are doubtful; see the notes after them.", "values": {"net_doping_per_cm3": [1e+18, 1e+19, 1e+20, 1e+21], "seebeck_coefficient_microvolt_per_K": {"300 K": [-16, -16, -16, -16], "600 K": [-28, -28, -29, -31], "900 K": [-34, -35, -36, -43]}, "seebeck_coefficient_with_scattering_by_density_of_states_microvolt_per_K": {"300 K": [9, 9, 9, 14], "600 K": [24, 24, 24, 22], "900 K": [28, 28, 29, 28]}, "seebeck_coefficient_by_axis_microvolt_per_K": {"a": {"300 K": [-15, -15, -15, -13], "600 K": [-26, -26, -27, -25], "900 K": [-32, -32, -33, -34]}, "c": {"300 K": [-22, -22, -23, -29], "600 K": [-39, -39, -43, -58], "900 K": [-46, -47, -53, -76]}}, "conductivity_over_relaxation_time_1e18_per_ohm_m_s": {"300 K": [68, 69, 71, 93], "600 K": [68, 69, 71, 93], "900 K": [69, 69, 71, 91]}, "conductivity_over_relaxation_time_by_axis_1e18_per_ohm_m_s": {"a": {"300 K": [87, 88, 91, 110], "600 K": [87, 87, 90, 110], "900 K": [87, 87, 89, 110]}, "c": {"300 K": [30, 30, 32, 51], "600 K": [32, 32, 33, 52], "900 K": [34, 34, 36, 53]}}, "undoped_seebeck_coefficient_microvolt_per_K": {"300 K": -16, "600 K": -28, "900 K": -34}, "undoped_seebeck_coefficient_with_scattering_by_density_of_states_microvolt_per_K": {"300 K": 9, "600 K": 24, "900 K": 28}, "undoped_seebeck_coefficient_by_axis_microvolt_per_K": {"a": {"300 K": -15, "600 K": -26, "900 K": -32}, "c": {"300 K": -22, "600 K": -39, "900 K": -46}}, "undoped_conductivity_over_relaxation_time_1e18_per_ohm_m_s": {"300 K": 68, "600 K": 68, "900 K": 69}, "undoped_conductivity_over_relaxation_time_by_axis_1e18_per_ohm_m_s": {"a": {"300 K": 87, "600 K": 87, "900 K": 87}, "c": {"300 K": 30, "600 K": 32, "900 K": 34}}, "undoped_carriers_of_each_sign_per_cm3": {"300 K": 3.8e+20, "600 K": 4.1e+20, "900 K": 4.7e+20}, "fermi_level_above_the_conduction_band_bottom_eV": {"300 K": [0.16, 0.16, 0.18, 0.31], "600 K": [0.15, 0.15, 0.17, 0.3], "900 K": [0.13, 0.13, 0.15, 0.28]}, "conductivity_mass_in_electron_masses": {"300 K": [0.39, 0.39, 0.4, 0.54], "600 K": [0.43, 0.43, 0.44, 0.57], "900 K": [0.49, 0.49, 0.5, 0.61]}, "seebeck_mass_in_electron_masses": {"300 K": [1.1, 1.1, 1.1, 1.2], "600 K": [1.1, 1.1, 1.1, 1.2], "900 K": [1.2, 1.2, 1.2, 1.3]}, "highest_power_factor_over_relaxation_time_1e10_W_per_m_K2_s": {"300 K": 2.3, "600 K": 8.9, "900 K": 17}, "doping_at_that_power_factor_per_cm3": {"300 K": 1e+21, "600 K": 1e+21, "900 K": 1e+21}, "seebeck_coefficient_at_that_power_factor_microvolt_per_K": {"300 K": -16, "600 K": -31, "900 K": -43}, "overlap_of_these_bands_eV": 0.94}, "structure": {"cell": {"a": 4.58, "c": 7.401}, "sites": [["Tb", "2a", 0, 0, 0], ["Cu", "2b", "1/3", "2/3", 0.1707], ["Pb", "2b", "1/3", "2/3", 0.7696]], "relaxed_in": "r²SCAN", "starting_structure": "a calculated one from the Materials Project"}, "ground_state": {"method": "r²SCAN", "program": "our DFT code", "energy_above_hull_meV_per_atom": 27, "magnetic_order_without_4f_moments": "none"}, "notes_on_the_results": {"notes": ["The undoped crystal's own electrons and holes change the coefficient by 10 μV/K or more up to 10²¹ per cm³ at 300 K, up to 10²¹ at 600 K and up to 10²¹ at 900 K, and the second set's often at heavier doping and lower temperature too. Those values hang on the overlap, and on giving electrons and holes the same relaxation time. r²SCAN can close a real gap. In our DFT code and without spin–orbit coupling, HSE06 gives these bands no gap.", "The bands have an overlap of 0.94 eV, against an overlap of 0.92 eV without spin–orbit coupling. A narrow gap or an overlap can change much with the method, and these results with it. The 4f electrons of Tb are held in the core. That leaves out their moments, which would scatter the carriers, and their levels, which may lie in the gap and trap them.", "Within 0.3 eV of their bottom, the conduction bands have minima at a point near k = (0.49, 0.02, 0) (5 valleys, in one spin–orbit branch). Here k is in the reciprocal axes of the conventional cell. Valleys with a barrier of under 15 meV between them count as one. Where the coupling parts the spins, a valley that is named for a point may lie beside it.", "BoltzTraP2 interpolated the bands from 666 k-points that symmetry leaves distinct, and misses further points in and around the overlap by about 2 meV.", "If the real crystal has a gap, even HSE06 may leave it too narrow or closed, since the structure was relaxed without one, which can move the bonds that set it.", "The undoped values hang on the overlap, and the coefficient above all on the assumption that electrons and holes have the same relaxation time. At 300, 600 and 900 K the two sets disagree even in its sign, so the bands alone don't settle it.", "The highest power factor is sought among the dopings of 10¹⁷ to 10²¹ per cm³ that give the coefficient the carriers' own sign, and leave the Fermi level within 0.5 eV of the overlap. At 300, 600 and 900 K it is still rising at one of those limits. At 300, 600 and 900 K its coefficient is under 100 μV/K in size, so the carriers' own conduction of heat would leave a poor thermoelectric.", "The remaining notes are on the crystal's structure and ground state.", "The crystal lies 27 meV per atom above another structure of this formula, one built by analogy with a form of TbAuPb, in space group F-43m."]}, "run_times": {"this_property": ["VASP, r²SCAN single point, 2 runs (6 atoms): 44 s (48 k-points, light settings) and 2.2 min (486 k-points) on 4 vCPUs.", "VASP, r²SCAN single point with band energies (6 atoms, 486 k-points, bands at 90 k-points): 1.7 min on 16 vCPUs (AMD EPYC).", "VASP, r²SCAN+SOC single point with band energies, 4 runs (6 atoms, 486 k-points): from 16 min (bands at 30 k-points) to 48 min (bands at 182 k-points) on 16 vCPUs (AMD EPYC), summing to 2.0 h.", "BoltzTraP2, band interpolation and Boltzmann transport (6 atoms, 22 bands, 666 irreducible k-points): 34 s on 4 vCPUs (Intel Xeon).", "BoltzTraP2, band interpolation and search for valleys (6 atoms, 22 bands, 666 irreducible k-points): 24 s on 4 vCPUs (Intel Xeon).", "Together these used 33 vCPU-hours."]}}